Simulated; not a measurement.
{"formula": "Co3Pd4", "space_group": "C2/m", "property": "electric field gradients and quadrupole couplings", "method": {"name": "r²SCAN", "program": "our DFT code", "known_error": "In our tests on 74 crystals, none a known magnet or with a U, 83 quadrupole couplings lay typically 10% from the measured ones, but small ones can be far off, and in four salts with nearly degenerate d orbitals Fe's Mössbauer splittings were mostly 1.6 to 3 times too large."}, "notes": ["The gradients are for atoms at rest. Vzz is the tensor's principal value of largest size. A coupling is the size of eQVzz/h, for the isotope's tabulated quadrupole moment Q (Stone, IAEA, INDC(NDS)-0833, 2021). A site's number counts its element's sites in the structure's order.", "The gradients are those of the magnetic state, whose order, uneven filling of the orbitals or slight distortion can give a site a gradient or an asymmetry that the structure's symmetry forbids. Where it makes a site's atoms differ, the largest is given. An NQR line leaves out the hyperfine field of that order, which would split it.", "The remaining notes are on the crystal's structure and ground state.", "r²SCAN puts the magnetic metals Cr, Fe and Co too low in energy beside many of their compounds, so one that has been made can seem unstable, most of all where that element is among its competing phases.", "r²SCAN can give a metal moments that are too large, or that the real one lacks, and can choose the wrong order."], "caution": "Some of these results are doubtful; see the notes after them.", "values": {"sites": {"Co1": {"Vzz_1e21_V_per_m2": 3.86, "asymmetry": 0.32, "Vzz_axis": "at 46° to its shortest bond (to Pd)", "isotope": "59Co", "quadrupole_coupling_size_MHz": 39.2, "highest_NQR_line_MHz": 8.32}, "Co2": {"Vzz_1e21_V_per_m2": 3.37, "asymmetry": 0.36, "Vzz_axis": "at 49° to its shortest bond (to Co)", "isotope": "59Co", "quadrupole_coupling_size_MHz": 34.2, "highest_NQR_line_MHz": 7.24}, "Pd1": {"Vzz_1e21_V_per_m2": -0.55, "asymmetry": 0.08, "isotope": "105Pd", "quadrupole_coupling_size_MHz": 8.72, "highest_NQR_line_MHz": 2.61}, "Pd2": {"Vzz_1e21_V_per_m2": 1.94, "asymmetry": 0.82, "isotope": "105Pd", "quadrupole_coupling_size_MHz": 30.9, "highest_NQR_line_MHz": 8.43}}}, "structure": {"cell": {"a": 8.381, "b": 3.75, "c": 6.113, "beta": 100.03}, "sites": [["Co", "2a", 0, 0, 0], ["Co", "4i", 0.1498, 0, 0.4314], ["Pd", "4i", 0.2917, 0, 0.853], ["Pd", "4i", 0.4291, 0, 0.292]], "relaxed_in": "r²SCAN", "starting_structure": "a calculated one from the Alexandria database"}, "ground_state": {"method": "r²SCAN", "program": "our DFT code", "energy_above_hull_meV_per_atom": 56, "magnetic_order": "ferromagnetic"}, "notes_on_the_results": {"notes": ["By Löwdin's projections, Co1's d orbitals hold 7.58 electrons, and dxy + dx²−y² − (dxz + dyz)/2 − dz² is +0.14, with z along the axis of Vzz; Co2's d orbitals hold 7.61 electrons, and dxy + dx²−y² − (dxz + dyz)/2 − dz² is +0.10, with z along the axis of Vzz. These counts move charge from anions to cations, so they compare only between sites with like neighbours, and to about 0.03 electron. A positive imbalance makes Vzz more positive, but uneven p orbitals, which aren't counted, often outweigh it.", "The gradient at Pd1 and Pd2 is what is left of large parts that cancel. In our repeats of gradients over 0.3 × 10²¹ V/m² that passed our other checks, our DFT code's and VASP's sizes differed by over a quarter at 3 of 36 sites of Pd and 12 of 55 of Pt.", "At Pd1 and Pd2, a coarser mesh of k-points may change the gradient by up to a quarter, or by 0.04 × 10²¹ V/m² where it is small.", "Where the asymmetry is near 1, Vzz's sign and axis say little."]}, "run_times": {"this_property": ["Our DFT code, r²SCAN single point with electric field gradients, 2 runs (7 atoms, spin-polarised): 3.5 min (2,160 k-points) and 5.3 min (4,224 k-points) on 16 vCPUs (AMD EPYC).", "Our DFT code, r²SCAN single point (7 atoms, 960 k-points, spin-polarised): 88 s on 16 vCPUs (AMD EPYC).", "Together these used 2.7 vCPU-hours."]}}